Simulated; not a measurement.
{"formula": "MnTiO3", "space_group": "R-3", "property": "a magnetic insulator's quasiparticle gap, and each spin's band edges", "method": {"name": "spin-polarised G₀W₀, starting from the crystal as relaxed in r²SCAN+U (U = 1.7 eV on Mn and 1.4 eV on Ti)", "program": "VASP 6.6.1", "settings": {"start": "HSE06"}, "as_run": ["G₀W₀ from HSE06, by VASP, on its structure and magnetic order from r²SCAN+U, with the screening's full dependence on frequency and without spin–orbit coupling or phonons. The d orbitals of Mn are filled as in the ground state, but neither HSE06 nor G₀W₀ has a U.", "The shifts are those of like states in self-consistent r²SCAN+U, at the edges' k-points and others near them in energy. That run has a U of 4 eV, starts from the collinear filling of the d orbitals, and tries no other."], "by_quantity": ["band gap, least direct gap: G₀W₀ from HSE06", "band gap: G₀W₀ from HSE06 with spin–orbit coupling"], "spin_orbit_shift_from": {"band gap": "r²SCAN+U"}, "in_general": "One step of many-body perturbation theory corrects each spin's band edges, in the ground state's magnetic order. Multiplets and phonons are left out, as is spin–orbit coupling unless named. Against 15 magnets' measured, mostly optical gaps, G₀W₀ from r²SCAN missed by 0.35 eV on average. From HSE06 it was near for Mn²⁺, and otherwise 0.8–1.8 eV too wide. In one more, nearly gapless in r²SCAN, both were far too narrow. VASP calculates every self-energy. Our own scripts extrapolate its results in mesh and basis, carry the basis's effect from state to state by a fit, interpolate between k-points, and add spin–orbit shifts from r²SCAN+U, or else PBEsol+U.", "caveats": ["In tests on several magnets, a second GW code with other pseudopotentials gave gaps up to 0.6 eV wider or narrower, which the stated numerical error doesn't cover."]}, "notes": ["G₀W₀ from HSE06, by VASP, on its structure and magnetic order from r²SCAN+U, with the screening's full dependence on frequency and without spin–orbit coupling or phonons. The d orbitals of Mn are filled as in the ground state, but neither HSE06 nor G₀W₀ has a U."], "structure": {"cell": {"a": 5.143, "c": 14.29}, "sites": [["Mn", "6c", 0, 0, 0.1408], ["Ti", "6c", 0, 0, 0.3525], ["O", "18f", 0.015, 0.3775, 0.9227]], "relaxed_in": "r²SCAN+U (U = 1.7 eV on Mn and 1.4 eV on Ti)", "starting_structure": "a measured one from the Crystallography Open Database"}, "values": {"band_gap_by_G₀W₀_from_HSE06_in_eV": 4.19, "least_direct_gap_within_one_spin_by_G₀W₀_from_HSE06_in_eV": 4.24, "splitting_of_the_conduction_edge_between_the_spins_by_G₀W₀_from_HSE06_in_eV": 0, "splitting_of_the_valence_edge_between_the_spins_by_G₀W₀_from_HSE06_in_eV": 0, "edges_in_opposite_spins_by_G₀W₀_from_HSE06": false, "band_gap_of_the_HSE06_run_from_which_G₀W₀_starts_in_eV": 3.58, "margin_from_the_conduction_edge_up_to_the_lowest_empty_d_level_by_G₀W₀_from_HSE06_in_eV": 0, "band_gap_by_G₀W₀_from_HSE06_with_spin–orbit_coupling_in_eV": 4.18, "splitting_of_the_conduction_edge_between_the_spins_by_G₀W₀_from_HSE06_with_spin–orbit_coupling_in_eV": 0, "margin_from_the_conduction_edge_up_to_the_lowest_empty_d_level_by_G₀W₀_from_HSE06_with_spin–orbit_coupling_in_eV": 0}, "notes_on_the_results": {"notes": ["Band gap by G₀W₀: 4.19 eV, indirect, from a point near k = (0.43, −0.03, 0.73) to a point near k = (0.12, 0.37, 0.43). The least direct gap is 4.24 eV, at a point near k = (0.08, 0.4, 0.08). Other k-points, in another valley or along a flat band, lie so near an edge in energy that whether the gap is direct is too close to tell. Here k is in the reciprocal axes of the conventional cell.", "By their charge within the atoms' spheres, at the nearest k-points that were calculated, the states at the top are 52% Mn d and 32% O p, and those at the bottom 67% Ti d. In these runs HSE06's own gap is 3.58 eV. The electrons' permittivity ε∞, in the RPA on HSE06's orbitals, is 4.4 on the finest mesh. The quasiparticles' weights Z are 0.76 at the top and 0.75 at the bottom.", "Convergence: meshes of 8 and 16 k-points, with the screening and the empty bands cut off at 100 eV, put the two edge states 4.24 eV apart. Extrapolating the mesh changes that by 0.00 eV, and extrapolating the basis by −0.05 eV. These steps are numerical, and only their sum is G₀W₀'s gap. The basis's effect was found by G₀W₀ from r²SCAN+U on a coarse mesh, with cutoffs of up to 400 eV, and carried to these states by a fit on their orbitals. The gap's numerical error is about ±0.12 eV, mostly from the basis.", "With spin–orbit coupling and the spins along c, the gap is 4.18 eV. The shifts are those of like states in self-consistent r²SCAN+U, at the edges' k-points and others near them in energy. That run has a U of 4 eV, starts from the collinear filling of the d orbitals, and tries no other."], "on_the_method": {"caveats": ["The gap's numerical error is about ±0.12 eV, mostly from the basis."], "uncertainty_of_the_calculation": {"band gap": "0.12 eV"}}}, "run_times": {"this_calculation": ["VASP, G₀W₀@HSE06 quasiparticle energies with ground states in r²SCAN+U and HSE06, 2 runs (10 atoms, 288 bands, 100 eV screening cutoff, spin-polarised): 14 min (2×2×2 k-mesh) and 20 min (16 k-points) on 16 vCPUs (AMD EPYC).", "VASP, G₀W₀@r²SCAN+U quasiparticle energies with their ground state, 2 runs (10 atoms, 4 k-points, spin-polarised): 2.7 min (288 bands, 100 eV screening cutoff) and 6.5 min (1,088 bands, 260 eV screening cutoff) on 16 vCPUs.", "VASP, G₀W₀@r²SCAN+U quasiparticle energies with their ground state (10 atoms, 4 k-points, 2,016 bands, 400 eV screening cutoff, spin-polarised): 22 min on 32 vCPUs (AMD EPYC).", "VASP, r²SCAN+U band energies with and without spin–orbit coupling, including their ground state (10 atoms, 4 k-points, spin-polarised): 4.2 min on 16 vCPUs (AMD EPYC).", "Together these used 25 vCPU-hours."]}}